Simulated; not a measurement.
{"formula": "Mg2PdPt6", "space_group": "P4_2/mnm", "property": "orbital make-up of the electronic states", "method": {"name": "r²SCAN, with Löwdin's projections of the states", "program": "our DFT code", "known_error": "In our tests on 61 crystals, our DFT code and VASP agreed within 0.05 eV on a centre and 1 point on a share nine times in ten, but another choice of orbitals often changes a share by 10 to 60% of itself, and typically moves a centre by 0.1 eV, or by 0.3 for an early metal's d and 0.7 for a metal's p."}, "notes": ["Our DFT code projects the states on free atoms' orbitals, made orthogonal by Löwdin's method, and our own script averages over energy, so counts and shares are approximate.", "A shell's centre is the mean energy of the middle 80% of its filled states, over all its element's atoms, and its marks are the means around their 10% and 90% points. Its count includes its share of the bonds, so a formally empty shell has one too.", "Energies are from the Fermi level, and states are counted down to −12 eV. A shell may have gaps between its marks, so its centre is a mean and needn't be a level. Weight in a distant band can pull a mark far out, and the centre too.", "Densities of states are of both spins, and are converged to about 5%, except beside narrow peaks and in dips. Those at the Fermi level are averaged over about 0.1 eV, so beside a steep edge they take in its tail.", "The rest of the states lies in shells that aren't named, such as most elements' outer s, or in no orbital, as between the atoms. Most metals' empty p shells aren't projected on, so their neighbours' counts and shares take in part of that weight.", "These states are calculated without spin–orbit coupling, which would split Pt 5d."], "structure": {"cell": {"a": 8.382, "c": 3.919}, "sites": [["Mg", "4f", 0.3402, 0.3402, 0], ["Pd", "2a", 0, 0, 0], ["Pt", "4g", 0.3276, 0.6724, 0], ["Pt", "8i", 0.0119, 0.3337, 0]], "relaxed_in": "r²SCAN", "starting_structure": "a calculated one from the Alexandria database"}, "values": {"filled_shells": {"Pd 4d": {"electrons_per_atom": 9.4, "centre_eV": -2.8, "lower_mark_eV": -4.9, "upper_mark_eV": -0.8}, "Pt 5d": {"electrons_per_atom": 9.1, "centre_eV": -3.15, "lower_mark_eV": -5.5, "upper_mark_eV": -0.8}}, "states_at_the_fermi_level_per_eV_per_atom": 0.52, "mean_states_per_eV_per_atom_in_ranges_from_the_fermi_level": {"−1.5 to 0 eV": 1.14, "−0.3 to 0 eV": 0.73, "0 to 0.3 eV": 0.45, "0 to 1.5 eV": 0.39}, "shares_at_the_fermi_level_percent": {"Pt 5d": 73, "Pd 4d": 13, "the rest": 14}, "states_at_the_fermi_level_per_eV_per_atom_of_its_element": {"Pd 4d": 0.63, "Pt 5d": 0.56}}, "ground_state": {"method": "r²SCAN", "program": "our DFT code", "energy_above_hull_meV_per_atom": 49, "magnetic_order": "none"}, "notes_on_the_results": {"notes": ["Within 1.5 eV of the Fermi level the density of states, per eV and atom and averaged over about 0.1 eV, is highest (1.41) at the lower end of that range. Within 1.5 eV of the Fermi level it is lowest (0.27) at the upper end of that range."]}, "run_times": {"this_property": ["Our DFT code, r²SCAN single point with density of states (18 atoms, 225 k-points, 1,088-point k-mesh for the density of states): 87 s on 16 vCPUs (Intel Xeon)."]}}